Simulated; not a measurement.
{"formula": "CuAlTeSe", "space_group": "Cc", "property": "point defect", "of": {"defect": "interstitial H"}, "method": {"name": "r²SCAN supercell at one k-point, searched from several starting structures in PBEsol, corrected for its size, and set against HSE06's band edges", "program": "VASP 6.6.1, with our DFT code for the band edges and the permittivity, and pydefect 0.10.1 for the correction", "known_error": "Hydrogen's levels were 0.07 eV from measured ones on average in eight semiconductors; formation energies were 0.5 eV off for Schottky and Frenkel pairs, nearly all in halides, and a like calculation of neutral oxygen vacancies was 0.8 eV off."}, "notes": ["Charges from +1 to −1 were calculated, in a supercell of 48 atoms whose images lie 10.8 Å apart. There, at one mean-value k-point, away from Γ, VASP relaxed twelve defect structures with PBEsol, and then, with r²SCAN, the best at each charge that the defect held. A relaxation stops, often at its first step in the second functional, once it is predicted to gain under 4 meV more in the first or 8 meV in the second, and that gain is counted. One that runs out of steps may have up to 50 meV left. The size correction (after Kumagai and Oba) uses a static permittivity of 9.6 to 9.9 by axis.", "H₂ is taken as no richer than at 1000 K and 1 bar, and all else is at 0 K.", "Only its likeliest places were calculated, so a lower one may have been missed. Only the nearest neighbours are listed, so longer bonds may be left out.", "The remaining notes are on the crystal's structure and ground state.", "r²SCAN puts Cu's and Ag's filled d levels too high, so such a compound's gap is typically 0.6 to 1.1 eV too narrow, and can close."], "values": {"host_band_gap_eV": 2.16, "stable_charges": [1, -1], "further_charges_may_be_stable": true, "transition_levels": [{"charges": "+1/-1", "above_valence_band_eV": 0.71, "below_conduction_band_eV": 1.45}], "formation_energy_with_fermi_level_at_valence_band_top_eV": {"+1": 1.22, "0": 1.95, "-1": 2.63}, "formation_energy_with_fermi_level_in_mid_gap_eV": 1.55, "growth_for_these_energies": {"favours_the_defect": "most", "chemical_potentials_from_elements_at_0_K_eV": {"H": -0.71}, "in_equilibrium_with": ["H₂ gas at 1000 K and 1 bar"]}, "capture_of_a_carrier": {"charge_before": 1, "captures": "electron", "zero_phonon_line_eV": 1.43, "relaxation_energy_eV": 1.39, "mean_phonon_energy_meV": null, "huang_rhys_factor": null, "classical_barrier_to_nonradiative_capture_eV": null, "emission_peak_if_radiative_eV": null, "emission_width_at_300_K_eV": null}}, "structure": {"cell": {"a": 8.228, "b": 8.225, "c": 7.037, "beta": 124.99}, "sites": [["Cu", "4a", 0, 0.1375, 0], ["Al", "4a", 0.0245, 0.3869, 0.499], ["Te", "4a", 0.1355, 0.1218, 0.7498], ["Se", "4a", 0.1385, 0.3758, 0.2491]], "relaxed_in": "r²SCAN", "starting_structure": "a calculated one from the Open Quantum Materials Database"}, "ground_state": {"method": "r²SCAN", "program": "our DFT code", "energy_above_hull_meV_per_atom": 16, "magnetic_order": "none"}, "notes_on_the_results": {"notes": ["Aligned by the mean electrostatic potential, HSE06's valence-band top lies 0.59 eV below r²SCAN's, and its conduction-band bottom 0.06 eV above r²SCAN's, whose gap is 1.52 eV with the supercell's settings. These values leave out spin–orbit coupling, which narrows the ground state's gap by 0.05 eV. Unless it is said below, a deep level stays put while those edges move, so its depth changes by that edge's shift.", "The level (+1/−1) takes more than one electron at once, but there the charge 0 lies 0.03 eV higher, so near that a negative U isn't shown.", "At a charge of +1, it has 1 Se at 1.57 Å and 1 Cu at 1.79 Å. At a charge of −1, it has 2 Al at 1.71 to 1.79 Å.", "At a charge of +1 the defect can capture an electron from the conduction-band bottom, which frees 1.43 eV. The atoms then rearrange, by 9.5 amu^½ Å in mass-weighted distance, and give 1.39 eV to phonons, so the emission peaks at 0.03 eV. Of that relaxation, 0.04 eV is the correction for the cell's size, mostly for the ions' polarisation beyond it. The motion and its forces are only those within the cell. An atom moves by 1.5 Å or more, so that distance is too long if a like site lies nearer. By the forces that set off that motion, the phonons' mean energy is 83 meV, and so the Huang–Rhys factor is 17. That makes the band 0.80 eV wide at half its height in the cold, and 0.83 eV at 300 K. The two states' parabolas cross 0.00 eV up, which is the classical barrier to capture without light. Any error in HSE06's gap passes into these energies. This capture is at the level (+1/0), 0.73 eV above the valence-band top and 1.43 eV below the conduction-band bottom. That isn't among the levels above, since the state at a charge of 0 misses being stable by 0.03 eV where it comes nearest. In that state, with one unpaired electron and 36% of the atoms' spin on one Cu, it has 1 Cu at 1.65 Å and 1 Al at 1.81 Å. One pair of parabolas doesn't describe so long a move, so the phonons' energy, the Huang–Rhys factor and the barrier can't be trusted. By these energies so much of what the capture frees goes to phonons that it would hardly give light, so its peak and width are only for information. In our tests in GaN, this method's emission peaks were 0.15 to 0.9 eV too low."]}, "run_times": {"this_property": ["Our DFT code, r²SCAN single point (8 atoms, 60 k-points): 10 s on 4 vCPUs (Intel Xeon).", "Our DFT code, HSE06 single point with band energies (8 atoms, 60 k-points, bands at 3 k-points): 89 s on 16 vCPUs (Intel Xeon).", "Our DFT code, r²SCAN single point with band energies (8 atoms, 100 k-points, bands at 4 k-points): 20 s on 4 vCPUs (Intel Xeon).", "Our DFT code, r²SCAN DFPT Γ-point phonons, permittivity and Born charges with their ground state (8 atoms, 75 k-points, 320-point k-mesh for the density and further k-points of its own for the field's response): 83 s on 16 vCPUs (AMD EPYC).", "pydefect, finite-size charge corrections, 13 runs: 2 to 3 s each on 4 vCPUs (Intel Xeon), summing to 30 s.", "Its runs, timed or not, include those on the perfect crystal, and any on an element, but not those behind its hull of competing phases."]}}